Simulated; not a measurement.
{"formula": "MgTi4O8", "space_group": "F-43m", "property": "Bader charges", "method": {"name": "r²SCAN+U (U = 1.4 eV on Ti), with Bader's analysis of the density", "program": "our DFT code", "known_error": "In our tests on over 100 crystals, our DFT code's and VASP's mean charges of an element differed by 0.01 e in the median, and by about 0.3 e at most, in perchlorates, where our DFT code's match a calculation with all the electrons."}, "notes": ["Sites are numbered by element in the order of the structure's list, and are given only where an element's atoms differ by 0.05 e or more.", "A range is over the atoms of one site, which the magnetic order or its distortion makes unlike.", "A Bader charge is not an oxidation state: in a salt it's usually smaller, and in an alloy it also counts how the atoms share the space.", "Our own script averages the atoms' charges, and gives any maximum of the density on a bond between two like atoms of a non-metal or metalloid to those atoms.", "The remaining notes are on the crystal's structure and ground state.", "r²SCAN+U can choose the wrong magnetic order, or give one to a crystal that really has none.", "A U can give moments to a compound with one d electron that really has none, as it does the metal SrVO₃, and VO₂, whose ions really pair."], "caution": "The crystal's structure or ground state is in some doubt; see the notes after the results.", "structure": {"cell": {"a": 8.482}, "sites": [["Mg", "4a", 0, 0, 0], ["Ti", "16e", 0.3782, 0.3782, 0.3782], ["O", "16e", 0.1364, 0.1364, 0.1364], ["O", "16e", 0.6094, 0.6094, 0.6094]], "relaxed_in": "r²SCAN+U (U = 1.4 eV on Ti)", "starting_structure": "a calculated one from the Materials Project"}, "values": {"mean_charges_e": {"Mg": 1.77, "Ti": 2.19, "O": -1.32}, "charges_of_unlike_sites_e": {"Ti": {"from": 2.1, "to": 2.3}, "O1": -1.42, "O2": -1.22}, "mean_basin_volumes_Å3": {"Mg": 5.5, "Ti": 7.4, "O": 14.7}}, "ground_state": {"method": "r²SCAN+U", "program": "our DFT code", "energy_above_hull_meV_per_atom": 80, "magnetic_order": "antiferromagnetic"}, "notes_on_the_results": {"notes": ["The remaining notes are on the crystal's structure and ground state.", "In its magnetic order, a distortion strains the crystal by up to 0.8% and shifts atoms by up to 0.09 Å, which is averaged out in the structure that is given."]}, "run_times": {"this_property": ["Our DFT code, r²SCAN+U single point with Bader charges (26 atoms, 120 k-points, spin-polarised): 1.9 min on 16 vCPUs (AMD EPYC)."]}}